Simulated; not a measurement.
{"formula": "ScNiAl2", "space_group": "Cmcm", "property": "vacancy", "of": {"defect": "Al vacancy", "charge": 0}, "method": {"name": "r²SCAN supercell, relaxed in a fixed cell", "program": "dft", "known_error": "In 25 pure metals the vacancy's energy was 0.3 eV from the measured one on average and up to 1.1 eV off; no alloy or metallic compound was checked, and of magnetic compounds only two oxides, whose O vacancies were 0.3 and 0.9 eV too high."}, "notes": ["It is in a supercell of 48 atoms that repeats every 9.5 Å.", "In the compound the chemical potential of Al is at most its element's, and wherever it is lower, the vacancy costs less by as much."], "structure": {"cell": {"a": 3.99, "b": 9.498, "c": 6.656}, "sites": [["Sc", "4c", 0, 0.0662, 0.25], ["Ni", "4c", 0, 0.7897, 0.25], ["Al", "8f", 0, 0.3518, 0.0513]], "relaxed_in": "r²SCAN", "starting_structure": "a calculated one from the Materials Project"}, "values": {"formation_energy_with_its_atom_put_in_its_element_eV": 2.94, "the_same_with_no_atom_moved_eV": 3.05, "element_as": "fcc Al (space group Fm-3m)", "change_of_net_moment_muB": 0.0}, "ground_state": {"method": "r²SCAN", "program": "dft", "energy_above_hull_meV_per_atom": 0, "magnetic_order": "none"}, "notes_on_the_results": {"notes": ["Relaxing moves the nearest atoms: 3 Ni by between 0.08 Å inwards and 0.02 Å outwards; 4 Al by between 0.05 Å inwards and 0.11 Å outwards.", "A learned potential (PET-OMat) gave DFT its first guess, and found no other low minimum by pushing the atoms around this vacancy."]}, "run_times": {"this_property": ["The learned potential PET-OMat, relaxations of a supercell with a vacancy (47 atoms, 1 defect position): 30 s on 16 vCPUs (AMD EPYC).", "r²SCAN relaxation in a fixed cell, 2 runs (3×3×3 k-mesh, 4 steps): 27 s (47 atoms) and 34 s (48 atoms) on 16 vCPUs (AMD EPYC).", "r²SCAN single point, 5 runs: from 8 s (8 atoms, 1,296 k-points) to 94 s (47 atoms, 6×6×6 k-mesh) on 16 vCPUs (AMD EPYC), summing to 3.8 min.", "r²SCAN single point (8 atoms, 162 k-points): 7 s on 4 vCPUs (AMD EPYC).", "Together these used 86 vCPU-minutes.", "Its runs, timed or not, include those on the perfect crystal, but not any shared ones behind its element's energy."]}}